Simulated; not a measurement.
{"step": "COH* → CO* + H*", "face": "hexagonal MoSi₂(10-11)", "about": "Part of a network of reactions for the thermal atomic layer deposition of MoSi2 on itself. The slab was cut from the crystal at rev-vdW-DF2's lattice (a = 4.612, c = 6.600 Å), and is 6.8 Å thick, with its lowest 45% of atoms held and Si outermost. In rev-vdW-DF2 it had the lowest surface energy, by only 0.7%, of 24 endings of 6 low-index faces that aren't polar, each in its smallest cell, at chemical potentials midway between those of the film's equilibria with its two neighbouring solids. In rev-vdW-DF2's tests of this slab with Cl, CO and an adatom, a finer k-mesh than the energies' moved an energy of adsorption by up to 0.02 eV (1.5%), a wider cell (where the site was the same) by 0.02 eV (1.3%), and more held layers by 0.03 eV (2.0%), where the percentages are of those energies' mean size. The solid MoSi2 of a cycle's reactions is the usual form, against which this one's static energy is +0.028 eV an atom in rev-vdW-DF2. The film is taken to be this form of the crystal, though it may grow in another, or be amorphous.", "method": "Plane-wave PAW DFT in our DFT code. rev-vdW-DF2 made the structures and vibrations, from starts that learned potentials proposed, and r²SCAN+rVV10, optB88-vdW and RPBE are single points on those structures. optB88-vdW is close kin to rev-vdW-DF2, so their agreement shows little, and RPBE has no dispersion, so it binds large fragments too weakly. A star marks what is adsorbed. Each fragment is alone in its cell on a clean face, where a film that grows is crowded and rough. Energies are electronic, with no zero-point energy unless they say so. The slab is Mo18Si42, with its lowest 27 atoms held, in a cell of 1.07 nm² by 22.5 Å, with a dipole correction. Its k-mesh is 2×2 shifted for structures and 3×3 for energies, which are extrapolated from a Gaussian smearing of 0.2 eV. Each energy had a search for lower electronic states. rev-vdW-DF2's also tested for a magnet, and the other methods have spin only where it found one. Wavenumbers are with the slab held still, so by the reduced mass the stretch of a bond to one of its atoms is too low, by up to about half where that atom is much the lighter. Reactants and products are each at their lowest found, and apart, from runs that aren't among those timed here. Atoms count as bonded within 1.22 times the sum of their covalent radii plus 0.1 Å, and hollows of different stacking aren't told apart.", "search": "The learned potential PET-MAD began 18 scans and 40 guesses with the bonds half made, and refined the lowest, which it also tried at 24 other places. Another learned potential climbed from 32 copies of the lowest tops. DFT tried 4 of the lowest paths, and a lower one may exist. Moves between sites and conformers are taken to be faster than the step. One calculator jumped between all these structures, which is the likely cause of any warning on its trajectory's energy.", "known_errors": ["Against 15 barriers of small molecules on Ru, Rh, Ir and NiAl, derived from measurements (three are those of functionals that match molecular beams, one of them RPBE), the mean absolute error was 0.41 eV (46% of the mean size) in rev-vdW-DF2, 0.50 (55%) in r²SCAN+rVV10, 0.35 (39%) in optB88-vdW and 0.16 (18%) in RPBE. On average rev-vdW-DF2 put the 7 from the gas 0.56 eV (77%) too low, the 5 splittings on the surface 0.29 eV (31%) too low and the 3 recombinations 0.28 eV (22%) too high. In rev-vdW-DF2, 29 differences between them of over 0.2 eV (0.87 on average) were 58% off, and 86% had the right sign. So rev-vdW-DF2 missed our pass mark (0.2 eV and 25%, with differences under 50% off and 85% right in sign). RPBE met it. Trends between faces are barely tested. No measured case had a halogen, a precursor or a large ligand, or was on Mo or a silicide.", "A random 162 steps were searched again on PET-MAD alone, about three times as hard and from another seed. In rev-vdW-DF2 its top was over 0.1 eV lower (about 14% of a typical barrier) in 24, and that much higher in 11. Only 10 of the lower ones were converged saddles that lead to the products, and those were at most 0.5 eV lower.", "As a test of the program alone, VASP made r²SCAN+rVV10 single points on the same structures for 1099 steps of smaller fragments without spin. Its barriers differed from our DFT code's by a mean 0.004 eV (0.6% of their mean size), and by at most 0.03."], "outcome": "The top is a saddle that was converged on DFT's forces, with a negative curvature along its mode. DFT relaxations from its two sides gave the structures before and after it. Those could stop at 0.05 eV/Å, so either may be a shelf and no true minimum.", "top_above_the_reactants_eV": {"rev-vdW-DF2": 0.77, "r²SCAN+rVV10": 0.88, "optB88-vdW": 0.78, "RPBE": 0.81, "range": "0.11 eV, 14% of their mean size (0.11 eV without RPBE)"}, "reaction_energy_eV": {"rev-vdW-DF2": -0.97, "r²SCAN+rVV10": -1.02, "optB88-vdW": -1.0, "RPBE": -1.03, "range": "0.06 eV, 6% of their mean size (0.05 eV without RPBE)", "signs": "agree"}, "rates": {"about": "By transition-state theory, at kT/h over the highest in free energy of the top and the two sides, with no tunnelling, diffusion or count of equivalent paths. Where two fragments meet, a constant is per site, and is to be multiplied by both coverages. The adsorbate's atoms vibrate harmonically on a rigid slab, with imaginary modes and those under 50 cm⁻¹ raised to that, which understates the entropy of what is loosely bound.", "°C": [200, 300, 400], "forward": {"rev-vdW-DF2_zero_point_change_to_the_top_eV": -0.18, "rev-vdW-DF2_prefactor_over_the_top_at_300_°C_per_s": "5.1e+12", "log10_rate_constant_per_s": {"rev-vdW-DF2": [6.3, 7.5, 8.3], "r²SCAN+rVV10": [5.2, 6.5, 7.5], "optB88-vdW": [6.2, 7.4, 8.2], "RPBE": [5.9, 7.1, 8.0], "range": [1.1, 1.0, 0.8], "range_without_RPBE": [1.1, 1.0, 0.8]}}, "backward": {"rev-vdW-DF2_zero_point_change_to_the_top_eV": -0.06, "rev-vdW-DF2_prefactor_over_the_top_at_300_°C_per_s": "1.9e+12", "log10_rate_constant_per_s": {"rev-vdW-DF2": [-5.7, -2.5, -0.3], "r²SCAN+rVV10": [-7.4, -4.0, -1.5], "optB88-vdW": [-6.1, -2.9, -0.6], "RPBE": [-6.7, -3.4, -1.0], "range": [1.7, 1.5, 1.2], "range_without_RPBE": [1.7, 1.5, 1.2]}}}, "in_rev-vdW-DF2": {"apart": {"COH*": "C to 1 Mo and 1 Si", "CO*": "C to 1 Mo", "H*": "H to 1 Mo and 1 Si"}, "along_the_path": {"before": {"eV_against_the_top_on_the_structures_mesh": -0.77, "parting_O2–H3_Å": 0.98, "bonded": "C to 1 Mo and 1 Si"}, "top": {"eV_against_the_top_on_the_structures_mesh": 0.0, "parting_O2–H3_Å": 1.31, "bonded": "C to 1 Mo and 1 Si; H to 1 Si"}, "after": {"eV_against_the_top_on_the_structures_mesh": -1.66, "parting_O2–H3_Å": 2.93, "bonded": "C to 1 Mo; H to 1 Si"}}, "at_the_top": {"bonds_to_the_slab_Å": {"C1–Si(s)": [2.02], "C1–Mo(s)": [2.05], "H3–Si(s)": [1.86]}, "own_bonds_Å": {"C1–O2": 1.25}, "bader_charge_e": -0.83, "bader_charges_e": {"C1": 0.03, "O2": -1.03, "H3": 0.17}, "work_function_eV": {"clean": 5.07, "with_it": 5.09}, "d_band_centre_of_the_bonded_atoms_when_clean_eV": -0.1, "largest_move_of_a_slab_atom_Å": 0.31, "wavenumbers_cm-1": "1543i 129 266 390 410 512 866 1206 1500", "structure_Å": "C1 0.00 0.00 0.60; O2 0.68 -0.32 1.60; H3 1.90 -0.05 1.20; Mo(s) 0.39 0.84 -1.23; Si(s) -1.87 -0.58 0.11; Si(s) 2.83 0.15 -0.39"}}, "run_times": ["a search for a fragment's poses with the learned potential PET-MAD (63 atoms): 140 s on 16 vCPUs (AMD EPYC).", "a search for a step's saddles with the learned potential PET-MAD (63 atoms): 707 s on 16 vCPUs (AMD EPYC).", "rev-vdW-DF2 search for a saddle and its ends in our DFT code, with the learned potential PET-MAD choosing the steps, 2 runs (63 atoms): 455 to 461 s each on 16 vCPUs (AMD EPYC, Intel Xeon).", "rev-vdW-DF2 relaxation of a slab in our DFT code (60 atoms): 35 s on 16 vCPUs (Intel Xeon).", "rev-vdW-DF2 single point on a slab in our DFT code, with a search for lower electronic states, 3 runs (60 to 63 atoms): 17 to 601 s each on 16 vCPUs (AMD EPYC, Intel Xeon).", "r²SCAN+rVV10 single point on a slab in our DFT code, with a search for lower electronic states, 2 runs (60 to 63 atoms): 61 to 66 s each on 16 vCPUs (AMD EPYC).", "optB88-vdW single point on a slab in our DFT code, with a search for lower electronic states, 2 runs (60 to 63 atoms): 36 to 101 s each on 16 vCPUs (AMD EPYC, Intel Xeon).", "RPBE single point on a slab in our DFT code, with a search for lower electronic states, 2 runs (60 to 63 atoms): 34 to 73 s each on 16 vCPUs (Intel Xeon).", "searches for saddles and their ends with a learned potential, and not DFT (63 atoms): 16 s on one shared H100.", "rev-vdW-DF2 force constants of an adsorbate by finite differences in our DFT code (63 atoms): 354 s on 16 vCPUs (Intel Xeon)."]}